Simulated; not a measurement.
{"material": "amorphous Al₅₀Ta₅₀ oxide", "family": "optical oxide films and glasses", "design": {"base": "Ta", "second": "Al", "second_percent": 50, "third": null, "third_percent": 0, "fourth": null, "fourth_percent": 0}, "nominal_atomic_percent": {"Al": 16.67, "O": 66.67, "Ta": 16.67}, "method": "One cell of this glass, which learned potentials quenched from the melt and DFT then relaxed. One cell's values scatter about the glass's. Springs kept the hot anions from pairing. So fast a quench leaves more disorder than a real glass has, and the composition may really crystallise or unmix. VASP then calculated the cells in r²SCAN+rVV10 at one k-point, without spin. A cell counts as relaxed if no force is over 0.15 eV/Å. A learned potential proposes how the ions follow a strain or a field, and directions in which it slides are pinned. That can leave one cell's modulus a fifth too high. The moduli are Voigt's averages, an upper bound. Neighbours are counted within 1.32 times the cation's usual distance to its three nearest anions, and their means are over the cations. The mean bond length averages each kind of bond's median. The formation energy is from the elements' crystals and molecules, whose runs had their own cutoff and k-meshes, with no correction. The electrons' responses are plain r²SCAN's. The spectrum is of independent electrons on a finer mesh, with the empty bands raised by HSE06's shift. Tauc's line is fitted where α is 30,000 to 200,000 per cm, and no gap is given where it ends well below the cells' lowest transitions. The index is at 633 nm, from ε∞ in a finite field, with that spectrum's dispersion.", "check_against_measurements": {"summary": "Against measurements on dense films and bulk glasses of oxides and oxynitrides, this method's mean error, and its root-mean-square error in a change, were: density 1% low and 5% (45 cases); Young's modulus 18% low and 21% (29 cases); index 1% high and 3% (34 cases); dielectric constant κ 3% low and 37% (76 cases); Tauc gap 13% low and 23% (31 cases, and 1 with no value). Over amorphous materials of all sorts, they were 1% high and 2% for 50 bond lengths, and 1% high and 13% for 53 coordination numbers. No formation energy or thermal conductivity was compared.", "properties": {"density": {"bar": "met", "least_change_taken_as_resolved": "12%"}, "Young's modulus": {"bar": "missed, with an error in a change of 21% (23% among films), against a bar of 11% and 64% for predicting no change", "least_change_taken_as_resolved": "26%"}, "refractive index": {"bar": "missed, with an error in a change of 4.1% among films, against a bar of 3.5% and 19% for predicting no change", "least_change_taken_as_resolved": "7%"}, "dielectric constant κ": {"bar": "missed, with an error in a change of 37% (45% among films), against a bar of 15% and 90% for predicting no change", "least_change_taken_as_resolved": "57%"}, "Tauc gap": {"bar": "missed, with an error in a change of 23%, against a bar of 9% and 39% for predicting no change", "least_change_taken_as_resolved": "26%"}, "mean bond length": {"bar": "missed, with an error in a change of 2.7% among films, against a bar of 2% and 22% for predicting no change", "least_change_taken_as_resolved": "4%"}, "mean coordination number": {"bar": "missed, with an error in a change of 13% (15% among films), against a bar of 10% and 69% for predicting no change", "least_change_taken_as_resolved": "17%"}}}, "atoms_in_the_cell": {"Al": 17, "O": 68, "Ta": 17}, "density_g_per_cm3": 6.14, "youngs_modulus_gpa": 122.58, "mean_coordination": 5.294, "mean_bond_length_angstrom": 1.919, "formation_energy_ev_per_atom": -3.111, "static_dielectric_constant": 13.135, "refractive_index": 1.934, "tauc_gap_ev": 4.887, "bulk_modulus_gpa": 98.878, "shear_modulus_gpa": 47.387, "electronic_dielectric_constant": 3.624, "hse06_gap_between_levels_at_gamma_ev": 4.627, "failures": [], "structure_from_the_learned_potential": {"cubic_cell_side_angstrom": 10.87, "positions_angstrom": {"Al": [[3.717, 4.142, 4.445], [7.554, 1.724, 0.91], [6.477, 6.282, 0.888], [1.639, 0.919, 6.637], [8.439, 7.326, 4.253], [10.83, 9.775, 8.638], [1.031, 5.63, 1.427], [6.07, 3.141, 6.342], [4.64, 8.724, 0.765], [5.581, 8.406, 8.477], [9.523, 10.784, 10.865], [7.692, 4.635, 2.599], [9.756, 4.596, 8.11], [10.794, 2.676, 0.843], [7.33, 10.483, 9.141], [9.552, 5.743, 0.141], [8.907, 4.405, 5.297]], "O": [[2.082, 4.132, 5.028], [0.744, 6.94, 6.357], [9.435, 1.62, 0.539], [3.473, 0.012, 3.67], [5.841, 6.503, 5.145], [7.61, 10.82, 0.02], [3.099, 0.226, 9.591], [10.611, 6.894, 1.116], [4.412, 5.151, 8.339], [8.126, 5.451, 1.076], [5.227, 1.669, 6.673], [2.391, 2.183, 7.735], [0.919, 4.914, 2.997], [10.778, 4.444, 0.519], [2.045, 9.05, 5.455], [0.577, 4.334, 8.573], [6.935, 7.813, 3.183], [6.054, 1.262, 4.043], [3.609, 5.641, 3.553], [7.267, 7.894, 0.566], [8.281, 7.842, 5.939], [6.365, 6.818, 7.775], [2.435, 6.726, 8.741], [9.89, 8.29, 8.201], [9.474, 9.358, 1.086], [4.904, 7.124, 1.413], [5.682, 9.818, 1.677], [5.806, 1.648, 1.328], [3.052, 6.38, 5.88], [4.645, 7.968, 9.958], [7.433, 3.25, 5.279], [7.219, 2.976, 10.467], [7.441, 1.038, 8.067], [9.573, 2.851, 4.347], [7.869, 2.906, 2.427], [10.319, 7.104, 4.025], [4.669, 2.3, 9.252], [9.507, 2.908, 7.541], [8.966, 8.87, 3.338], [0.912, 9.845, 2.651], [1.103, 2.079, 10.485], [1.539, 9.141, 8.269], [3.051, 1.183, 1.369], [5.574, 5.369, 10.506], [3.103, 10.859, 6.839], [0.129, 0.32, 7.397], [8.656, 0.696, 5.562], [4.147, 8.351, 3.626], [6.085, 5.282, 2.438], [10.711, 4.732, 5.236], [9.26, 10.678, 9.004], [1.136, 1.625, 5.139], [4.8, 4.262, 5.824], [7.364, 8.763, 8.652], [0.396, 10.369, 10.404], [9.154, 5.789, 9.305], [3.054, 4.217, 10.198], [8.859, 5.434, 6.843], [8.32, 5.489, 4.002], [6.687, 3.855, 7.835], [2.414, 6.26, 0.589], [4.257, 8.025, 7.266], [5.485, 10.267, 8.628], [0.609, 2.364, 2.401], [4.01, 2.892, 3.321], [8.032, 0.346, 2.563], [2.998, 9.335, 0.954], [1.598, 7.469, 3.196]], "Ta": [[2.186, 0.001, 0.233], [1.242, 6.034, 4.704], [4.573, 1.296, 2.641], [4.303, 0.787, 8.001], [1.876, 3.221, 9.211], [7.876, 1.594, 3.98], [8.412, 7.302, 7.674], [7.528, 9.251, 1.853], [9.13, 1.123, 7.331], [4.824, 6.123, 6.725], [3.614, 6.158, 10.046], [5.112, 6.751, 3.388], [2.528, 9.292, 3.706], [5.868, 3.711, 9.47], [10.622, 8.336, 2.502], [2.209, 7.892, 7.13], [0.581, 3.094, 4.118]]}}, "structure_relaxed_by_dft": {"cubic_cell_side_angstrom": 10.773, "positions_angstrom": {"Al": [[3.607, 4.004, 4.432], [7.464, 1.745, 0.909], [6.561, 6.295, 0.77], [1.567, 0.86, 6.501], [8.301, 7.305, 4.278], [10.686, 9.775, 8.508], [1.025, 5.751, 1.664], [5.951, 3.069, 6.329], [4.563, 8.673, 0.799], [5.516, 8.347, 8.399], [9.414, 10.77, 10.752], [7.792, 4.644, 2.434], [10.288, 4.905, 7.548], [0.061, 2.725, 0.726], [7.249, 10.471, 8.997], [9.673, 5.713, 10.735], [8.726, 4.392, 5.278]], "O": [[1.981, 4.123, 4.992], [0.634, 6.459, 6.763], [9.402, 1.718, 0.456], [3.41, 10.596, 3.753], [5.762, 6.311, 5.075], [7.502, 0.016, 0.014], [3.178, 0.038, 9.515], [10.508, 6.92, 1.09], [4.086, 5.09, 8.299], [8.203, 5.454, 0.891], [5.147, 1.565, 6.526], [2.368, 1.986, 7.627], [0.637, 4.939, 3.161], [0.062, 4.491, 0.555], [1.78, 8.445, 5.343], [1.034, 4.268, 8.426], [6.824, 7.744, 3.13], [6.018, 1.116, 4.061], [3.662, 5.38, 3.386], [7.198, 7.942, 0.539], [8.04, 7.879, 5.91], [6.234, 6.752, 7.726], [2.356, 6.764, 8.978], [9.789, 8.337, 8.012], [9.384, 9.362, 1.11], [4.833, 6.989, 1.264], [5.54, 9.794, 1.757], [5.721, 1.656, 1.401], [2.951, 6.267, 5.862], [4.591, 8.026, 9.887], [7.282, 3.246, 5.239], [6.97, 2.925, 10.379], [7.367, 1.207, 8.001], [9.423, 2.916, 4.265], [7.804, 2.909, 2.366], [10.219, 7.165, 4.191], [4.335, 2.304, 8.997], [9.599, 3.071, 7.385], [8.814, 8.829, 3.35], [0.863, 9.747, 2.723], [1.349, 2.153, 10.349], [1.499, 9.135, 8.144], [3.024, 1.071, 1.406], [5.728, 5.513, 10.202], [2.991, 10.606, 6.581], [0.076, 0.353, 7.282], [8.609, 0.779, 5.514], [4.055, 8.088, 3.5], [6.166, 5.242, 2.241], [10.554, 4.64, 5.474], [9.145, 10.692, 8.916], [1.079, 1.553, 5.014], [4.643, 4.147, 5.827], [7.296, 8.696, 8.637], [0.377, 10.33, 10.286], [9.488, 5.851, 9.006], [3.568, 4.121, 10.403], [8.679, 5.481, 6.733], [8.293, 5.484, 3.906], [6.394, 3.907, 7.798], [2.43, 6.095, 0.739], [4.126, 7.887, 7.249], [5.465, 10.189, 8.406], [0.64, 2.401, 2.338], [3.859, 2.628, 3.478], [7.982, 0.394, 2.486], [2.881, 9.161, 1.043], [1.501, 7.238, 2.992]], "Ta": [[2.173, 10.72, 0.214], [1.106, 6.044, 4.833], [4.533, 1.121, 2.687], [4.145, 0.678, 7.772], [2.346, 3.203, 9.121], [7.802, 1.612, 3.951], [8.33, 7.264, 7.621], [7.431, 9.243, 1.87], [9.081, 1.311, 7.279], [4.754, 5.986, 6.7], [3.69, 6.143, 10.2], [5.11, 6.538, 3.3], [2.457, 9.03, 3.689], [5.609, 3.71, 9.46], [10.46, 8.301, 2.496], [2.128, 7.655, 7.315], [0.527, 3.062, 4.07]]}}, "run_times": ["melt and quench on the learned potential PET-MAD-S 1.6 (with VASP's single points, to correct its pressure), 5 runs (102 atoms): 3,236 to 5,964 s each on 4 vCPUs (AMD EPYC, Intel Xeon).", "r²SCAN+rVV10 relaxation in VASP, 6 runs (102 atoms): 278 to 3,639 s each on 16 vCPUs (AMD EPYC, Intel Xeon).", "r²SCAN response to a field in VASP, 4 runs (102 atoms): 949 to 2,252 s each on 16 vCPUs (AMD EPYC, Intel Xeon).", "r²SCAN response to a field in VASP (again, by damped steps, as the Born charges had missed their sum rule), 2 runs (102 atoms): 1,532 to 3,707 s each on 16 vCPUs (AMD EPYC, Intel Xeon).", "r²SCAN+rVV10 force constants in VASP, 4 runs (102 atoms): 444 to 762 s each on 16 vCPUs (AMD EPYC, Intel Xeon).", "r²SCAN+rVV10 elastic constants in VASP, 6 runs (102 atoms): 669 to 1,318 s each on 16 vCPUs (AMD EPYC, Intel Xeon).", "HSE06 levels in VASP, 4 runs (102 atoms): 166 to 359 s each on 16 vCPUs (AMD EPYC, Intel Xeon).", "r²SCAN optical spectrum in VASP, 4 runs (102 atoms): 532 to 1,013 s each on 16 vCPUs (AMD EPYC, Intel Xeon).", "melt and quench on the learned potential PET-MAD-S 1.6 (102 atoms): 5,480 s on 4 vCPUs (Intel Xeon)."]}